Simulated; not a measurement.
{"guest": "I", "face": "Ni(100)", "about": "I in place of Ni, from the face inwards. That bears on whether it gathers at the face of a growing film of Ni, or is buried in it.", "method": "Plane-wave PAW DFT in VASP 6.6.1, with its usual datasets at 450 eV. rev-vdW-DF2 made the structures, from the proposals of the learned potential PET-MAD. RPBE, BEEF-vdW and r²SCAN+rVV10 are single points on those, with all lengths scaled to each one's own lattice. The face is an ideal one, in a small cell with no other defect, and energies are electronic unless they say otherwise. The slab is Ni63, 10.4 Å thick with its lowest 18 atoms held, in a cell of 0.55 nm² by 24 Å. Its k-mesh is 3×3 for structures and 5×5 for energies, which are extrapolated from a Gaussian smearing of 0.2 eV, and have a dipole correction. The slab is a ferromagnet in every run, and rev-vdW-DF2's nonlocal term has its form for spin. Against rev-vdW-DF2's, lengths are +1.8% in RPBE, +1.2% in BEEF-vdW, -0.6% in r²SCAN+rVV10. The guest is counted from HI less ½ H2, in the gas, and the atom that it replaces from ferromagnetic solid Ni.", "search": "One Ni atom was replaced in each of 4 of its planes. At each site, PET-MAD relaxed 32 starts up to 1.5 Å off the site, and DFT the lowest one or two that stayed within 2.4 Å of it and left the other atoms on theirs. Any structure in which whole planes of the film had slid was set aside, even if lower, since these values are for the unfaulted film. The guest may be lower between the atoms, on top of the face, or where a neighbour has filled the site, none of which is sought here, and nor is any barrier.", "known_errors": ["Our check against measurements, mostly quoted ones, had only lone atoms in pure metals, with no halogen and only two on a lattice site. It added the interstitials' zero-point energies. For the deepest H's energy against the enthalpy of solution in the bulk, in 14 cases (H), rev-vdW-DF2 was off by a mean 0.11 eV (24% of their mean size), and by 21% in the changes between them, which met our mark. The first figure is 42% in RPBE, 52% in BEEF-vdW and 23% in r²SCAN+rVV10. For the face's state against the deepest, beside the enthalpy of segregation, in 15 cases (C, S, Si and H), rev-vdW-DF2 was off by a mean 0.29 eV (23% of their mean size), and by 56% in the changes between them, which missed our mark. The first figure is 25% in RPBE, 25% in BEEF-vdW and 30% in r²SCAN+rVV10. Those on a lattice site were off by 0.70 eV (50%) and 0.75 eV (79%), against measurements that we had marked beforehand as weak.", "In random samples, the differences between a case's states and tops moved by a mean 0.01 eV (1% of their mean size) and at most 0.10 eV, in 174 cases, with two more k-points each way in rev-vdW-DF2. Lone atoms' formation energies then moved by a mean 0.01 eV (1% of their mean size) and at most 0.14 eV, in 171 cases. The Bader charges' grid wasn't tested.", "Our DFT code, a second code with its own datasets, differed on the energies between states and tops by a mean 0.02 eV (1% of their mean size) and at most 0.14 eV, in 122 cases, and in r²SCAN+rVV10 by a mean 0.02 eV (1% of their mean size) and at most 0.15 eV, in 122 cases. It didn't repeat the formation energies.", "On lattice sites, a larger slab moved those differences in rev-vdW-DF2 by a mean 0.11 eV (13% of their mean size) and at most 0.53 eV, in 18 cases, and the formation energies by a mean 0.09 eV (5% of their mean size) and at most 0.59 eV, in 20 cases.", "Between the atoms, a larger slab moved those differences in rev-vdW-DF2 by a mean 0.08 eV (4% of their mean size) and at most 0.37 eV, in 9 cases, and the formation energies by a mean 0.05 eV (4% of their mean size) and at most 0.20 eV, in 9 cases.", "With three times the starts, on the same potential, 1 of 119 states and 1 of 15 tops were new or over 0.05 eV lower."], "sites": [{"site_under_the_outermost_atoms_Å": 0.0, "the_guest_lies": "beside or over the vacancy, rather than in it", "formation_energy_eV": {"rev-vdW-DF2": -1.83, "RPBE": -1.1, "BEEF-vdW": -1.51, "r²SCAN+rVV10": -2.02, "range": "0.92 eV, 57% of their mean size", "signs": "agree"}, "energy_over_that_at_5.2_Å_eV": {"rev-vdW-DF2": -3.88, "RPBE": -3.77, "BEEF-vdW": -3.74, "r²SCAN+rVV10": -4.63, "range": "0.89 eV, 22% of their mean size", "signs": "agree"}, "in_rev-vdW-DF2": {"move_off_the_site_Å": 1.3, "height_over_the_clean_face's_outermost_atoms_Å": 1.3, "nearest_neighbours_Å": {"Ni": [2.71, 2.72, 2.72, 2.73]}, "bader_charge_e": -0.17, "largest_move_of_a_film_atom_Å": 0.08, "change_of_the_cell's_moment_μB": -1.1, "it_and_its_neighbours_Å": "I 0.00 0.00 1.30; Ni 2.39 0.00 0.03; Ni -0.01 -2.40 0.03; Ni -0.01 2.40 0.03; Ni -2.41 0.00 0.03"}}, {"site_under_the_outermost_atoms_Å": 1.7, "the_guest_lies": "in the site", "formation_energy_eV": {"rev-vdW-DF2": 2.13, "RPBE": 2.76, "BEEF-vdW": 2.33, "r²SCAN+rVV10": 2.58, "range": "0.63 eV, 26% of their mean size", "signs": "agree"}, "energy_over_that_at_5.2_Å_eV": {"rev-vdW-DF2": 0.08, "RPBE": 0.09, "BEEF-vdW": 0.1, "r²SCAN+rVV10": -0.04, "range": "0.14 eV, of values near zero", "signs": "differ"}, "in_rev-vdW-DF2": {"move_off_the_site_Å": 0.41, "height_over_the_clean_face's_outermost_atoms_Å": -1.28, "nearest_neighbours_Å": {"Ni": [2.45, 2.5, 2.5, 2.53, 2.54, 2.54, 2.57, 2.81, 2.81, 2.82, 2.82]}, "bader_charge_e": 0.12, "largest_move_of_a_film_atom_Å": 1.42, "change_of_the_cell's_moment_μB": -2.5, "it_and_its_neighbours_Å": "I 0.00 0.00 -1.28; Ni 1.55 0.00 0.62; Ni -1.43 -1.37 0.24; Ni -1.43 1.37 0.24; Ni 2.49 0.00 -1.71; Ni -0.01 -2.51 -1.68; Ni -0.01 2.51 -1.68; Ni -2.55 0.00 -1.60; Ni -1.27 -1.25 -3.45; Ni -1.27 1.25 -3.45; Ni 1.24 -1.25 -3.48; Ni 1.24 1.26 -3.48"}}, {"site_under_the_outermost_atoms_Å": 3.4, "the_guest_lies": "in the site", "formation_energy_eV": {"rev-vdW-DF2": 2.05, "RPBE": 2.68, "BEEF-vdW": 2.24, "r²SCAN+rVV10": 2.59, "range": "0.63 eV, 26% of their mean size", "signs": "agree"}, "energy_over_that_at_5.2_Å_eV": {"rev-vdW-DF2": 0.01, "RPBE": 0.01, "BEEF-vdW": 0.01, "r²SCAN+rVV10": -0.03, "range": "0.04 eV, of values near zero", "signs": "too near zero to tell"}, "in_rev-vdW-DF2": {"move_off_the_site_Å": 0.06, "height_over_the_clean_face's_outermost_atoms_Å": -3.39, "nearest_neighbours_Å": {"Ni": [2.53, 2.53, 2.53, 2.53, 2.58, 2.58, 2.58, 2.58, 2.6, 2.6, 2.6, 2.6]}, "bader_charge_e": 0.1, "largest_move_of_a_film_atom_Å": 0.19, "change_of_the_cell's_moment_μB": -2.6, "it_and_its_neighbours_Å": "I 0.00 0.00 -3.39; Ni 0.00 -2.53 -3.37; Ni -2.53 0.00 -3.37; Ni 2.53 0.00 -3.37; Ni 0.00 2.53 -3.37; Ni -1.28 -1.27 -5.23; Ni 1.28 -1.27 -5.23; Ni -1.28 1.28 -5.23; Ni 1.28 1.28 -5.23; Ni 1.27 -1.27 -1.51; Ni -1.27 -1.27 -1.51; Ni -1.27 1.27 -1.51; Ni 1.27 1.27 -1.51"}}, {"site_under_the_outermost_atoms_Å": 5.2, "the_guest_lies": "in the site", "formation_energy_eV": {"rev-vdW-DF2": 2.05, "RPBE": 2.67, "BEEF-vdW": 2.23, "r²SCAN+rVV10": 2.62, "range": "0.62 eV, 26% of their mean size", "signs": "agree"}, "in_rev-vdW-DF2": {"move_off_the_site_Å": 0.08, "height_over_the_clean_face's_outermost_atoms_Å": -5.12, "nearest_neighbours_Å": {"Ni": [2.53, 2.53, 2.53, 2.53, 2.58, 2.58, 2.58, 2.58, 2.58, 2.58, 2.58, 2.58]}, "bader_charge_e": 0.1, "largest_move_of_a_film_atom_Å": 0.19, "change_of_the_cell's_moment_μB": -2.4, "it_and_its_neighbours_Å": "I 0.00 0.00 -5.12; Ni 0.00 -2.53 -5.12; Ni 2.53 0.00 -5.12; Ni -2.53 0.00 -5.12; Ni 0.00 2.53 -5.12; Ni 1.28 -1.28 -3.27; Ni -1.28 -1.28 -3.27; Ni -1.28 1.28 -3.28; Ni 1.28 1.28 -3.27; Ni 1.27 -1.27 -6.97; Ni -1.27 -1.27 -6.97; Ni 1.27 1.27 -6.97; Ni -1.27 1.27 -6.97"}}], "doubts": ["Some of these results are doubtful; see the notes after them."], "notes_on_the_results": {"doubts": ["The state at 0.0 Å isn't the lowest that was found. A structure with the guest over 2.4 Å from the site lies 0.08 eV lower, in rev-vdW-DF2 on the structures' mesh, and such structures weren't sought for themselves.", "The state at 1.7 Å has one of the film's atoms 1.4 Å off its site, so its energy includes that rearrangement.", "The state at 1.7 Å isn't the lowest that was found. A structure with the guest over 2.4 Å from the site lies 3.20 eV lower, in rev-vdW-DF2 on the structures' mesh, and such structures weren't sought for themselves."]}, "run_times": ["rev-vdW-DF2 single points on a crystal at several volumes in VASP (1 atoms): 356 s on 16 vCPUs (AMD EPYC).", "RPBE single points on a crystal at several volumes in VASP (1 atoms): 41 s on 16 vCPUs (AMD EPYC).", "BEEF-vdW single points on a crystal at several volumes in VASP (1 atoms): 380 s on 16 vCPUs (AMD EPYC).", "r²SCAN+rVV10 single points on a crystal at several volumes in VASP (1 atoms): 106 s on 16 vCPUs (AMD EPYC).", "a search with the learned potential PET-MAD, 5 runs (63 atoms): 54 to 119 s each on 16 vCPUs (AMD EPYC, Intel Xeon).", "rev-vdW-DF2 relaxation of a slab in VASP, with the learned potential PET-MAD choosing the steps, 10 runs (63 atoms): 1,637 to 6,335 s each on 16 vCPUs (AMD EPYC, Intel Xeon).", "rev-vdW-DF2 single point on a slab in VASP, with Bader's charges by critic2, 6 runs (63 atoms): 2,978 to 4,942 s each on 16 vCPUs (AMD EPYC).", "RPBE, BEEF-vdW and r²SCAN+rVV10 single points on a slab in VASP, 5 runs (63 atoms): 7,569 to 26,393 s each on 16 vCPUs (AMD EPYC, Intel Xeon).", "rev-vdW-DF2 relaxation of a molecule, and its single points in four functionals, in VASP, 2 runs (2 atoms): 132 to 291 s each on 16 vCPUs (AMD EPYC, Intel Xeon)."]}